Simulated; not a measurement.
{"formula": "CsLiPu2Se4", "space_group": "Cmcm", "property": "band gap", "method": {"name": "HSE06, without phonons or spin–orbit coupling", "program": "dft", "known_error": "We have no test on such magnets, and in our tests on four magnetic dioxides of actinides HSE06 missed the measured gap by 0.3 eV on average."}, "notes": ["Whether the gap is direct is judged in the zone of the magnetic cell, which is twice as large as the crystal's primitive cell and folds its bands.", "Spin–orbit coupling, which is left out, splits a partly filled f shell, and may change this gap markedly.", "The remaining notes are on the crystal's structure and ground state.", "A partly filled 5f shell has several states in r²SCAN, and a calculation can end in one that is up to 0.1 eV per atom above the lowest, with another gap and another ranking of the magnetic orders.", "r²SCAN puts the filled 5f levels of plutonium too high and the empty ones too low, so the real gap may be much wider than r²SCAN's.", "r²SCAN+rVV10 can choose the wrong magnetic order, or give one to a crystal that really has none."], "caution": "The crystal's structure or ground state is in some doubt; see the notes after the results.", "values": {"band_gap_eV": 1.81, "gap_type": "direct", "least_direct_gap_eV": 1.81, "band_gap_with_spin_orbit_eV": null}, "structure": {"cell": {"a": 4.294, "b": 14.637, "c": 14.744}, "sites": [["Cs", "4c", 0, 0.1082, 0.25], ["Li", "4c", 0, 0.8312, 0.25], ["Pu", "8f", 0, 0.3683, 0.0586], ["Se", "4a", 0, 0, 0], ["Se", "4c", 0, 0.4185, 0.25], ["Se", "8f", 0, 0.2569, 0.6051]], "relaxed_in": "r²SCAN+rVV10", "starting_structure": "a calculated one from the Alexandria database"}, "ground_state": {"method": "r²SCAN+rVV10", "program": "dft", "energy_above_hull_meV_per_atom": 0, "band_gap_eV": 0.72, "band_gap_with_spin_orbit_eV": 0.63, "magnetic_order": "antiferromagnetic", "kind_of_order_is_decided_in_this_method": false}, "notes_on_the_results": {"notes": ["HSE06 with spin–orbit coupling isn't set up here for magnets. The change that the coupling makes in r²SCAN+rVV10 would leave a gap of 1.72 eV, but what it does to this partly filled shell there needn't hold in HSE06.", "The remaining notes are on the crystal's structure and ground state.", "The ground state's moments on plutonium are the spins alone, without the orbital moments that spin–orbit coupling brings. The real moments on plutonium, and their order, may be quite different, or they may vanish.", "The magnetic order is undecided, since the lowest states are too close to rank with confidence.", "The gap depends on the order: in r²SCAN+rVV10 and on the same k-points, another state, with a net moment of 10.0 μB per formula unit, has a gap that is 0.47 eV narrower.", "The ground state's band edges weren't searched for again with spin–orbit coupling, so its gap with that may be too wide."]}, "run_times": {"this_property": ["HSE06 single point with band energies, 2 runs (32 atoms, 6 k-points, bands at 6 k-points, spin-polarised): 29 to 38 min each on 32 vCPUs (Intel Xeon).", "PBEsol+U single point, 2 runs (32 atoms, 4 k-points, spin-polarised): 1.7 to 2.5 min each on 4 vCPUs (Intel Xeon).", "PBEsol+U search for the lowest filling of the orbitals (32 atoms, 4 k-points, spin-polarised, light settings): 25 min on 16 vCPUs (Intel Xeon).", "Together these used 43 vCPU-hours."]}}